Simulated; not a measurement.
{"formula": "Eu3As2S8", "space_group": "R-3c", "property": "refractive index and optical absorption", "method": {"name": "r²SCAN+rVV10 by independent particles, moved to HSE06's gap, without excitons, local fields, phonons or spin–orbit coupling", "program": "dft", "known_error": "We have no test on magnets, and in our tests on 54 other crystals with direct gaps over 1.2 eV, it missed the refractive index measured below the gap by 3% on average."}, "notes": ["The onsets share the error of HSE06's gap. In our tests on three rock-salt chalcogenides of divalent europium, HSE06's gap was 1 to 1.5 eV narrower than the measured one, and we have no test on its other compounds.", "Coordinates of k are in the reciprocal axes of the conventional cell.", "The remaining notes are on the crystal's structure and ground state.", "r²SCAN can make the volume of a compound of divalent Eu 5% too small.", "r²SCAN puts europium's filled 4f states too high, so the real gap may be much wider than r²SCAN's.", "r²SCAN+rVV10 can choose the wrong magnetic order, or give one to a crystal that really has none."], "caution": "Some of these results are doubtful; see the notes after them.", "structure": {"cell": {"a": 9.078, "c": 27.301}, "sites": [["Eu", "18e", 0.3216, 0, 0.25], ["As", "12c", 0, 0, 0.1599], ["S", "12c", 0, 0, 0.0788], ["S", "36f", 0.0369, 0.2435, 0.6858]], "relaxed_in": "r²SCAN+rVV10", "starting_structure": "a measured one from the Crystallography Open Database"}, "values": {"refractive_index_at_long_wavelengths": 2.65, "electronic_permittivity": 7.0, "refractive_index_at_589_nm": 1.58, "birefringence_at_long_wavelengths": 0.027, "birefringence_at_589_nm": 0.001, "abbe_number": null, "onset_of_direct_absorption_at_1_per_μm_eV": 1.63, "onset_above_band_gap_eV": 0.01, "onset_of_direct_absorption_at_10_per_μm_eV": 1.66, "direct_absorption_at_589_nm_per_μm": 25, "efficiency_of_an_ideal_solar_cell_0.5_μm_thick_by_direct_absorption_percent": 27.3}, "ground_state": {"method": "r²SCAN+rVV10", "program": "dft", "energy_above_hull_meV_per_atom": 39, "magnetic_order": "antiferromagnetic", "kind_of_order_is_decided_in_this_method": false}, "notes_on_the_results": {"notes": ["Every transition is moved up by 1.34 eV, which makes the least direct gap 1.63 eV, as in HSE06. That is also its band gap, to within 0.02 eV.", "The transition across r²SCAN+rVV10's least direct gap, at a point near k = (0.01, 0.48, 0.01), is weak: its Kane energy 2|p|²/m is 0.05 eV, as a mean over polarisations (0.06 across c and 0.03 along c). That is summed over the 17 transitions within about 0.03 eV of the lowest. No transition at that point up to 3.0 eV higher has a mean Kane energy of 1 eV. But absorption is strong just above that gap, so the transition across the least direct gap doesn't describe the edge.", "The polarisations' onsets lie close together: their spread, from where one reaches 1 per μm to where all do, is 0.01 eV.", "Up to 9 eV, the mean ε₂, smoothed, has peaks of 13 at 1.8 eV and 11 at 7.9 eV.", "Light of 589 nm lies above the direct gap, so the index there is the real part of a complex one, which we haven't tested and which can change fast with the wavelength. The mean index doesn't rise from 656 nm to 486, where it is 2.32 and 1.80, so it has no Abbe number.", "Sunlight (AM1.5G) offers 24.8 mA/cm² above the band gap of 1.62 eV, of which a film 500 nm thick on a mirror, with no reflection at its front, absorbs 22.5. With only the radiative loss of a perfect absorber with that gap, a film's efficiency would be 27.3%. That is as uncertain as the absorption near the edge.", "The shift exceeds the gap that it corrects, so the strength of the absorption near the edge is uncertain. Where that absorption is strong, the index is uncertain too, even at long wavelengths. In a magnet one shift for all transitions is crude, and those within an ion's own shell, which colour many such crystals, are missing. r²SCAN+rVV10 misplaces the f levels of Eu, so the transitions from or to them are unreliable.", "The remaining notes are on the crystal's structure and ground state.", "Its volume ends 5% smaller than in the measured structure from which it began, which is beyond the usual error.", "The magnetic order is undecided, since the lowest states are too close to rank with confidence.", "The gap depends on the order: in r²SCAN+rVV10 and on the same k-points, another state, with a net moment of 7.0 μB per formula unit, has a gap that is 0.07 eV narrower."]}, "run_times": {"this_property": ["HSE06 single point with band energies (26 atoms, 16 k-points, bands at 3 k-points, spin-polarised): 1.9 min on 32 vCPUs (AMD EPYC).", "r²SCAN+rVV10 single point with independent-particle optics, 2 runs (26 atoms, 4×4×4 k-mesh, spin-polarised): 3.2 min (1 k-point for the optics, 105 empty bands) and 48 min (190 empty bands) on 16 vCPUs (AMD EPYC).", "Together these used 15 vCPU-hours."]}}